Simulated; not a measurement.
{"formula": "Ga7AlAs8", "space_group": "F-43m", "property": "surface energy and band edges", "of": {"face": "(3 1 1)", "terminations": ["4 As, with 4 Ga at 0.43 Å beneath it as cut", "Ga3Al, with 4 As at 0.43 Å beneath it as cut"]}, "method": {"name": "r²SCAN on a slab", "program": "dft"}, "notes": ["The cut breaks 9.4 Ga–As (2.45 to 2.46 Å) and 1.9 Al–As (2.45 Å) bonds per nm², for the two new faces together.", "The slab's two sides differ, so its energy and stress are their means, and any pair of numbers is in the order of the terminations.", "The slab is bare and stoichiometric. A learned potential (PET-OMat) chose its cut."], "caution": "Some of these results are doubtful; see the notes after them.", "values": {"mean_surface_energy_J_per_m2": null, "ionisation_energy_eV": null, "electron_affinity_eV": null}, "structure": {"cell": {"a": 11.337}, "sites": [["Ga", "4a", 0, 0, 0], ["Ga", "24g", 0.0002, 0.25, 0.25], ["Al", "4b", 0.5, 0.5, 0.5], ["As", "16e", 0.3751, 0.3751, 0.3751], ["As", "16e", 0.875, 0.875, 0.875]], "relaxed_in": "r²SCAN", "starting_structure": "an ordered model of a disordered alloy, made by putting other elements into a structure from the Materials Project or the Crystallography Open Database and relaxing it with the learned potential PET-OMat", "slab": {"atoms": 80, "thickness_A": 17.1, "surface_cell": {"a": 8.02, "b": 13.89, "gamma": 106.8}}}, "ground_state": {"method": "r²SCAN", "program": "dft", "energy_above_hull_meV_per_atom": 1, "magnetic_order": "none"}, "notes_on_the_results": {"notes": ["As cut, the slab has an electric field inside, from a polar cut or from charge that passes between its sides, and it wasn't relaxed. Another termination of this face needn't have one. Such a field tilts a slab's levels, and makes its energy depend on its thickness. So its figures are unreliable, and none is given as a value.", "The remaining notes are on the crystal's structure and ground state.", "At its size, the gap in r²SCAN is typically 20 to 40% too narrow, by our tests, and can be under half the real one."], "on_the_method": {"known_error": "None applies, since it gives no value."}}, "run_times": {"this_property": ["The learned potential PET-OMat, first guess at the structure, which DFT may not use (16 atoms): 8 s on 4 vCPUs (AMD EPYC).", "The learned potential PET-OMat, screening and relaxations of candidate slabs, 4 runs (at most 128 atoms): from 45 s (1 face) to 3.4 min (7 faces) on 16 vCPUs (AMD EPYC), summing to 7.0 min.", "r²SCAN single point, 15 runs: from 17 s (48 atoms, 9 k-points, cell with vacuum) to 9.6 min (80 atoms, 28 k-points, cell with vacuum) on 16 vCPUs, summing to 34 min.", "r²SCAN single point, 8 runs: from 19 s (16 atoms, 36 k-points) to 2.9 min (16 atoms, 490 k-points) on 4 vCPUs (AMD EPYC), summing to 6.8 min.", "r²SCAN relaxation in a fixed cell, 4 runs (4 k-points, cell with vacuum): from 16 s (32 atoms, 5 steps) to 69 s (80 atoms, 4 steps) on 16 vCPUs (AMD EPYC), summing to 2.4 min.", "r²SCAN single point with band energies, 2 runs (cell with vacuum): 29 s (48 atoms, 9 k-points, bands at 11 k-points) and 2.6 min (80 atoms, 6 k-points, bands at 14 k-points) on 16 vCPUs (AMD EPYC).", "r²SCAN single point with band energies, 2 runs (16 atoms, bands at 1 k-point): 10 s (3×3×3 k-mesh) and 14 s (4×4×4 k-mesh) on 4 vCPUs (AMD EPYC).", "HSE06 single point (16 atoms, 4×4×4 k-mesh): 37 s on 16 vCPUs (AMD EPYC).", "HSE06 single point, 2 runs (4 k-points, cell with vacuum): 7.6 min (32 atoms) and 37 min (48 atoms) on 16 vCPUs (AMD EPYC).", "Together these used 25 vCPU-hours.", "These runs were for 6 cuts of its faces together."]}}